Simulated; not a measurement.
{"formula": "LaNiCu4", "space_group": "P-6m2", "property": "electron–phonon coupling and superconductivity", "method": {"name": "Harmonic phonons and their coupling to the electrons by linear response in r²SCAN, without spin–orbit coupling, and then the isotropic Eliashberg equations, with an assumed μ* of 0.13, the conventional value (arXiv:cond-mat/9604124), which we take at the phonons' root mean square energy", "program": "dft", "known_error": "In our tests on 39 superconductors it gave 0.3 to 5.5 times the measured transition temperature, and typically 1.3 times, on 20 its λ was typically 1.5 times the value inferred from experiment, and a few metals that hardly superconduct, or don't, got transitions of up to 12 K."}, "notes": ["The mesh of phonons stands for a supercell 12 Å wide. The electrons' smearing of 0.4 eV, with which the phonons were calculated, can hide a weak charge-density wave. For the sums over the Fermi surface, the phonons and their coupling were interpolated onto a much denser mesh.", "A transition temperature of zero means that none was found down to 0.1 K."], "caution": "Some of these results are doubtful; see the notes after them.", "values": {"electron_phonon_coupling_lambda": 0.28, "lambda_by_the_element_that_moves": {"La": 0.07, "Ni": 0.05, "Cu": 0.16}, "three_lowest_branches_share_of_lambda_percent": 35, "most_strongly_coupled_share_of_the_zone_that_gives_half_of_lambda_percent": 38, "superconducting_temperature_K": 0.0, "superconducting_temperature_at_other_mu_star_K": {"0.10": 0, "0.16": 0}, "superconducting_temperature_anisotropic_K": 0.0, "sommerfeld_coefficient_with_phonon_enhancement_mJ_per_K2_per_mol_of_formula_units": 8.1, "states_of_both_spins_at_fermi_level_per_eV_per_atom": 0.45, "plasma_energy_eV": 4.0, "root_mean_square_fermi_speed_1e6_m_per_s": 0.46, "coupling_weighted_logarithmic_mean_phonon_energy_meV": 13, "coupling_weighted_root_mean_square_phonon_energy_meV": 15, "lambda_times_mean_square_phonon_energy_meV2": 67, "phonon_energy_below_which_half_of_lambda_lies_meV": 14, "highest_phonon_energy_meV": 33}, "measured": ["Measured on LaNiCu4 (Haucke compound, P6/mmm): Sommerfeld coefficient 1.68 mJ/(K²·mol of atoms) (polycrystal, low-temperature calorimetry)."], "structure": {"cell": {"a": 5.079, "c": 4.053}, "sites": [["La", "1a", 0, 0, 0], ["Ni", "1c", "1/3", "2/3", 0], ["Cu", "1e", "2/3", "1/3", 0], ["Cu", "3k", 0.4988, 0.5012, 0.5]], "relaxed_in": "r²SCAN", "starting_structure": "a guess, made by putting other elements into another crystal's structure, and relaxing or resizing it with learned potentials"}, "ground_state": {"method": "r²SCAN", "program": "dft", "energy_above_hull_meV_per_atom": 0, "magnetic_order": "none"}, "notes_on_the_results": {"notes": ["The density of states is averaged over much less than 0.1 eV, and a mean over that range differs from it.", "With an eighth of the points on the mesh for the Fermi surface, λ comes out within 1%. The full mesh's density of states is within 3% of the converged one. The phonons' own mesh wasn't refined. The phonons were calculated directly at none of the wavevectors that would double the primitive cell, so an instability there could be missed."]}, "run_times": {"this_property": ["r²SCAN single point, 2 runs (6 atoms): 7 s (150 k-points) and 21 s (1,200 k-points) on 4 vCPUs (Intel Xeon).", "r²SCAN relaxation (6 atoms, 576 k-points, 2 steps): 14 s on 4 vCPUs (Intel Xeon).", "r²SCAN DFPT electron–phonon coupling with its ground state, Boltzmann resistivity and Eliashberg equations (6 atoms, 9×9×9 k-mesh, 3×3×3 q-mesh, 20×20×20 fine k- and q-mesh): 7.2 min on 60 vCPUs (AMD EPYC).", "Together these used 7.3 vCPU-hours."]}}